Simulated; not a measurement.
{"formula": "InSe", "space_group": "C2/m", "property": "point defect", "of": {"defect": "Se vacancy"}, "method": {"name": "r²SCAN+rVV10 supercell at one k-point, searched from several starting structures in PBEsol, corrected for its size, and set against HSE06's band edges", "program": "VASP 6.6.1, with our DFT code for the band edges and the permittivity, and pydefect 0.10.1 for the correction", "known_error": "Seven anion vacancies' levels were 0.6 eV from measured ones on average; formation energies were 0.5 eV off for Schottky and Frenkel pairs, nearly all in halides, and a like calculation of neutral oxygen vacancies was 0.8 eV off."}, "notes": ["Charges from +2 to −2 were calculated, in a supercell of 48 atoms whose images lie 11.1 Å apart. There, at one mean-value k-point, away from Γ, VASP relaxed 15 defect structures with PBEsol, and then, with r²SCAN+rVV10, the best at each charge that the defect held. A relaxation stops, often at its first step in the second functional, once it is predicted to gain under 4 meV more in the first or 8 meV in the second, and that gain is counted. One that runs out of steps may have up to 50 meV left. The size correction (after Kumagai and Oba) uses a static permittivity of 11 to 20 by axis.", "The remaining notes are on the crystal's structure and ground state.", "The gap in r²SCAN+rVV10 is typically 20 to 30% too narrow, by our tests."], "caution": "The crystal's structure or ground state is in some doubt; see the notes after the results.", "values": {"host_band_gap_eV": 1.58, "stable_charges": [2, 0], "transition_levels": [{"charges": "+2/0", "above_valence_band_eV": 0.55, "below_conduction_band_eV": 1.03}], "formation_energy_with_fermi_level_at_valence_band_top_eV": {"+2": 0.09, "+1": 0.77, "0": 1.18}, "formation_energy_with_fermi_level_in_mid_gap_eV": 1.18, "growth_for_these_energies": {"favours_the_defect": "most", "chemical_potentials_from_elements_at_0_K_eV": {"Se": -1.26}, "in_equilibrium_with": ["solid In₄Se₃ from the Materials Project"]}, "opposite_growth": {"chemical_potentials_from_elements_at_0_K_eV": {"Se": -0.79}, "in_equilibrium_with": ["solid In₂Se₃ from the Materials Project"], "adds_to_formation_energy_eV": 0.48}}, "structure": {"cell": {"a": 11.752, "b": 4.106, "c": 4.711, "beta": 110.35}, "sites": [["In", "4i", 0.1131, 0, 0.4644], ["Se", "4i", 0.3424, 0, 0.8506]], "relaxed_in": "r²SCAN+rVV10", "starting_structure": "a calculated one from the Materials Project"}, "ground_state": {"method": "r²SCAN+rVV10", "program": "our DFT code", "energy_above_hull_meV_per_atom": 14, "magnetic_order": "none"}, "notes_on_the_results": {"notes": ["Aligned by the mean electrostatic potential, HSE06's valence-band top lies 0.17 eV below r²SCAN+rVV10's, and its conduction-band bottom 0.15 eV above r²SCAN+rVV10's, whose gap is 1.26 eV with the supercell's settings. Unless it is said below, a deep level stays put while those edges move, so its depth changes by that edge's shift.", "The level (+2/0) takes more than one electron at once (negative U), and there the charge +1 lies 0.14 eV higher.", "At a charge of 0, its 3 nearest In (at first 2.68 Å away) move by up to 0.7 Å outwards and 0.5 Å inwards. At a charge of +2, its 3 nearest In (at first 2.68 Å away) move by 0.5 to 0.7 Å outwards.", "At a charge of +2 the defect can capture an electron from the conduction-band bottom, which frees 0.89 eV. Its luminescence isn't settled, since with the atoms held the charge of +1 didn't stay on the defect, so these numbers are only for information. The atoms then move, by 10.3 amu^½ Å in mass-weighted distance, and give 0.49 eV to phonons, so the emission peaks at 0.40 eV. Of that relaxation, 0.07 eV is the correction for the cell's size, mostly for the ions' polarisation beyond it. The motion and its forces are only those within the cell. By the forces that set off that motion, the phonons' mean energy is 5 meV, and so the Huang–Rhys factor is 89. That makes the band 0.12 eV wide at half its height in the cold, and 0.38 eV at 300 K. The two states' parabolas cross 0.08 eV up, which is the classical barrier to capture without light. Any error in HSE06's gap passes into these energies. This capture is at the level (+2/+1), 0.69 eV above the valence-band top and 0.89 eV below the conduction-band bottom. That isn't among the levels above, since the state at a charge of +1 misses being stable by 0.14 eV where it comes nearest. In that state, with one unpaired electron and 37% of the atoms' spin on one In, its 3 nearest In (at first 2.68 Å away) move by up to 0.7 Å outwards and 0.3 Å inwards.", "These further numbers aren't settled. States at a charge of −1 and −2 aren't counted, since a carrier is too loosely held for this method to be trusted on its energy. If they are counted, then by r²SCAN+rVV10's own states, at +2, +1, 0, −1 and −2, (0/−1) lies 0.06 eV below the conduction-band bottom, and (−1/−2) lies 0.03 eV below the conduction-band bottom. A carrier in a wide orbital is counted from its band edge there, and moves with it from r²SCAN to HSE06. The energy of so spread an electron depends on the cell. At its one k-point, the perfect crystal's lowest empty level lies 0.11 eV above the conduction-band bottom.", "The remaining notes are on the crystal's structure and ground state.", "The crystal lies 14 meV per atom above another structure of this formula, one from the Materials Project in space group R3m."]}, "run_times": {"this_property": ["Our DFT code, r²SCAN single point, 2 runs (4 atoms): 6 s (100 k-points) and 10 s (360 k-points) on 4 vCPUs (AMD EPYC).", "Our DFT code, r²SCAN single point with band energies, 5 runs (4 atoms): from 6 s (100 k-points, bands at 11 k-points) to 10 s (100 k-points, bands at 156 k-points) on 4 vCPUs (AMD EPYC), summing to 38 s.", "Our DFT code, HSE06 single point with band energies (4 atoms, 147 k-points, bands at 8 k-points): 80 s on 16 vCPUs (AMD EPYC).", "Our DFT code, r²SCAN DFPT Γ-point phonons, permittivity and Born charges with their ground state (4 atoms, 147 k-points, 784-point k-mesh for the density and further k-points of its own for the field's response): 34 s on 16 vCPUs (AMD EPYC).", "pydefect, finite-size charge corrections, 18 runs: 2 to 5 s each on 4 vCPUs, summing to 52 s.", "Its runs, timed or not, include those on the perfect crystal, and any on an element, but not those behind its hull of competing phases."]}}